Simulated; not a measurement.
{"reaction": "Zr(NHMe)4 → ZrH(NHMe)3 + HN=CH2", "what": "β-Hydride elimination from NHMe in tetrakis(methylamido)zirconium, in the gas", "ligands": {"NHMe": "methylamido"}, "about": "Each species is calculated as one uncharged molecule in vacuum, in its lowest form found, whatever its form in a real solid, liquid or vapour. Molecules are chosen to fill series, and some have never been made.", "series": ["β-Hydride elimination from NHMe in M(NHMe)4, in the gas", "β-Hydride elimination from X in ZrX4, in the gas", "β-Hydride elimination from NHMe in Zr(NHMe)Z3, in the gas"], "method": {"program": "The DFT code, in Gaussian basis sets, with all electrons and scalar relativity (X2C).", "structures": "Shapes, conformers and spins were searched with the learned potential OrbMol-v2. The lowest few of each spin were then relaxed in PBE0-D3(BJ), which also gave the harmonic vibrations. That used x2c-TZVPPall on C and H, and the energies' basis on other atoms.", "energies": "Single points on those structures, each with a search for lower electronic states, in x2c-TZVPPall (quadruple zeta from K on) with added diffuse functions, and with no counterpoise correction. Open shells are unrestricted, and so is a singlet where that lowers it. Each species has the spin that is lowest in ωB97M-V, which is the main method. ωB97M(2) is a double hybrid.", "CCSD(T)": "On restricted Hartree–Fock orbitals, in x2c-TZVPPall, plus MP2's change on going to x2c-QZVPPall with added diffuse functions. Hf to Hg instead have cc-pwCVTZ-PP and cc-pwCVQZ-PP, with core potentials. The valence is correlated, with any shells just under it, and the rest is frozen. It isn't extrapolated to a complete basis.", "thermal_terms": "An ideal gas at 1 bar, of rigid rotors with PBE0-D3(BJ)'s unscaled harmonic vibrations. The entropy of modes under about 100 cm⁻¹ is damped by Grimme's formula. Only one conformer counts, so entropies and free energies of floppy molecules are rough. All the methods share these terms, and the spin–orbit shift.", "charges_and_bond_orders": "Intrinsic charges and spin populations come from the DFT code's own form of intrinsic atomic orbitals, and bond orders are Wiberg–Mayer indices in similar orbitals.", "spin_orbit_coupling": "Its shift is that of self-consistent two-component PBE0, in a triple-zeta basis with spin–orbit core potentials on heavy atoms. A light degenerate radical has its first-order lowering instead, and a free F, Cl or Br atom has its hydride's shift plus that lowering (an atom's from the DFT code's built-in PBE atom)."}, "check_against_measurements": "This kind of step is unchecked, as the check had no such case. On 16 measured enthalpies of reductive elimination (of H2, CH4, SiH4 or a halogen, mostly from groups 13 and 14), ωB97M-V is off by a mean of 11 kJ/mol (3.7%), and passes the marks that were set beforehand.", "check_of_the_search": "Of 139 random reactions that were searched again, with 2.5 times the effort and other random starts, 0 of 263 species and 2 of 32 saddles came out over 4 kJ/mol lower. The largest fall in a barrier was 41 kJ/mol (13%). The reaction enthalpies moved by a mean of 0.1 kJ/mol (0.04%). That leaves out 1 whose repeat hadn't ended.", "products_less_reactants": {"enthalpy_at_298_K_kJ_per_mol": {"ωB97M-V": 198.6, "PBE0-D3(BJ)": 211.3, "r²SCAN-D4": 207.1, "ωB97M(2)": 201.3, "CCSD(T)": 197.5}, "agreement": "The 5 values agree on its sign. They span 14 kJ/mol, or 7% of ωB97M-V's.", "its_parts_kJ_per_mol": {"ωB97M-V electronic energy": 216.6, "spin–orbit shift": 0.0, "PBE0-D3(BJ) zero-point energy": -18.6, "heating to 298 K": 0.6}, "PBE0-D3(BJ)_entropy_at_298_K_J_per_mol_K": 148, "ωB97M-V_Gibbs_energy_at_1_bar_kJ_per_mol": {"298 K": 154, "500 K": 123, "700 K": 92}, "D3(BJ)_dispersion's_part_of_PBE0's_value_kJ_per_mol": 10.8}, "barrier": {"path": "One step, in the reactant's spin, in which a hydrogen moves from the ligand's β carbon to the centre, through a four-membered ring. No other mechanism was searched, and one may be faster.", "search": "It's the lowest found in 40 tries with the learned potential OrbMol-v2, refined in ωB97M-V. Only the potential's own saddle, which lies close by, was followed downhill to both sides.", "check_against_measurements": "This reaction counts as unchecked, as the check had too few cases like it. A check on 9 measured activation energies (of β-hydride elimination from alkyls of B, Al and Ga, and of the decay of SiH4, Si2H6 and GeH4) missed its marks, as only 5 gave a saddle in PBE0. With ωB97M-V added for such saddles, 9 of the same cases give one, and ωB97M-V is off by a mean of 10 kJ/mol (6.3%), and most on Si2H6, whose saddle lies under its products. Its changes between like molecules are 83% off, and too few are clear for a verdict.", "notes": ["PBE0-D3(BJ) gave no saddle here that could be followed down to both sides, so for this barrier the structures and vibrations of the saddle and the reactants are ωB97M-V's.", "In enthalpy the saddle lies below the separate products, so parting those takes more than this barrier."], "from_the_separate_reactants_to_the_saddle_without_tunnelling": {"enthalpy_at_298_K_kJ_per_mol": {"ωB97M-V": 165.5, "PBE0-D3(BJ)": 170.2, "r²SCAN-D4": 158.4, "ωB97M(2)": 167.3, "CCSD(T)": 165.1}, "agreement": "The 5 values agree on its sign. They span 12 kJ/mol, or 7% of ωB97M-V's.", "its_parts_kJ_per_mol": {"ωB97M-V electronic energy": 179.4, "spin–orbit shift": 0.0, "ωB97M-V zero-point energy": -10.8, "heating to 298 K": -3.1}, "ωB97M-V_entropy_at_298_K_J_per_mol_K": -25, "ωB97M-V_Gibbs_energy_at_1_bar_kJ_per_mol": {"298 K": 173, "500 K": 177, "700 K": 180}, "D3(BJ)_dispersion's_part_of_PBE0's_value_kJ_per_mol": -1.9}, "saddle_in_ωB97M-V_with_PBE0's_charges_and_orders": {"imaginary_wavenumber_cm⁻¹": 237, "breaking": [{"bond": "C–H", "length_Å": 1.91, "order": 0.24}, {"bond": "Zr–N", "length_Å": 2.431, "order": 0.31}], "forming": [{"bond": "Zr–H", "length_Å": 1.957, "order": 0.52}], "moving_hydrogen's_intrinsic_charge_e": -0.3, "centre's_intrinsic_charge_e": 1.36, "atoms_Å": "Zr 0.000 0.000 0.000; C -2.180 -0.909 2.115; N -0.783 -0.817 1.713; H -2.404 -0.301 2.997; H -2.823 -0.550 1.309; H -2.482 -1.938 2.331; H -0.181 -1.165 2.449; C -0.433 2.221 -1.524; N 0.485 1.396 -1.930; H -1.470 1.992 -1.743; H -0.822 1.753 0.287; H -0.231 3.235 -1.191; H 1.412 1.780 -1.762; C 3.159 -0.373 -0.611; N 2.037 -0.033 0.252; H 2.792 -0.597 -1.613; H 3.704 -1.255 -0.262; H 3.878 0.447 -0.702; H 2.363 0.214 1.181; C -1.760 -2.311 -1.368; N -0.900 -1.138 -1.441; H -1.960 -2.556 -0.325; H -1.298 -3.191 -1.824; H -2.723 -2.150 -1.860; H -0.690 -0.890 -2.399"}}, "rates": {"method": "Transition-state theory for this one path, with no tunnelling or recrossing. It's capped where the step or its reverse would outrun the collisions of hard spheres 5 Å across. It's the forward rate alone, in the high-pressure limit, so a small molecule at a reactor's pressure can be far slower, and a surface far faster. The rates aren't checked against measurements, and an error of 10 kJ/mol changes one 8-fold at 300 °C. The methods share their entropies, whose error can be tenfold too, and isn't in the spread.", "200 °C": {"log10_of_the_rate_per_s": {"ωB97M-V": -6.5, "PBE0-D3(BJ)": -7.0, "r²SCAN-D4": -5.7, "ωB97M(2)": -6.7, "CCSD(T)": -6.4}, "spread_across_methods_in_powers_of_ten": 1.3, "in_ωB97M-V": {"set_by": "the saddle", "ΔH_kJ_per_mol": 165, "log10_of_the_prefactor_of_exp(−ΔH/RT)_per_s": 11.7}}, "300 °C": {"log10_of_the_rate_per_s": {"ωB97M-V": -3.1, "PBE0-D3(BJ)": -3.6, "r²SCAN-D4": -2.5, "ωB97M(2)": -3.3, "CCSD(T)": -3.1}, "spread_across_methods_in_powers_of_ten": 1.1, "in_ωB97M-V": {"set_by": "the saddle", "ΔH_kJ_per_mol": 164, "log10_of_the_prefactor_of_exp(−ΔH/RT)_per_s": 11.8}}, "400 °C": {"log10_of_the_rate_per_s": {"ωB97M-V": -0.8, "PBE0-D3(BJ)": -1.1, "r²SCAN-D4": -0.2, "ωB97M(2)": -0.9, "CCSD(T)": -0.7}, "spread_across_methods_in_powers_of_ten": 0.9, "in_ωB97M-V": {"set_by": "the saddle", "ΔH_kJ_per_mol": 164, "log10_of_the_prefactor_of_exp(−ΔH/RT)_per_s": 12.0}}}, "species": [{"species": "Zr(NHMe)4", "name": "tetrakis(methylamido)zirconium", "formula": "C4H16N4Zr", "spin": "singlet", "starts_relaxed": {"by the learned potential": 32, "by DFT, until clearly higher": 3}, "in_PBE0-D3(BJ)": {"bonds_to_the_centre": [{"ligand": "NHMe", "count": 3, "distances_Å": {"Zr–N": 2.043}, "bond_order": 1.01, "relaxed_force_constant_N_per_m": 282, "ligand's_intrinsic_charge_e": -0.35}, {"ligand": "NHMe", "count": 1, "distances_Å": {"Zr–N": 2.054}, "bond_order": 0.95, "relaxed_force_constant_N_per_m": 272, "ligand's_intrinsic_charge_e": -0.38}], "angles_degrees": {"N–Zr–N": [107, 108, 109, 110, 111, 112]}, "centre's_charge_e": {"intrinsic": 1.44, "Bader": 2.43}, "dipole_moment_D": 0.42, "highest_filled_level_eV": -6.05, "orbital_gap_eV": 5.74, "zero_point_energy_kJ_per_mol": 558.5, "entropy_at_298_K_J_per_mol_K": 539, "strongest_harmonic_infrared_bands_[cm⁻¹,km/mol]": [[570, 194], [585, 165], [1107, 173], [2989, 438], [3035, 157]], "atoms_Å": "Zr 0.000 0.000 0.000; C -2.097 -0.379 2.173; N -0.676 -0.301 1.904; H -2.445 0.403 2.859; H -2.663 -0.249 1.243; H -2.400 -1.348 2.589; H -0.124 -0.406 2.743; C -0.853 2.271 -2.036; N -0.679 1.815 -0.674; H -0.283 3.183 -2.251; H -0.502 1.507 -2.736; H -1.903 2.468 -2.289; H -1.006 2.508 -0.014; C 2.966 -1.039 -0.093; N 2.046 0.076 -0.009; H 2.410 -1.980 -0.100; H 3.655 -1.081 0.759; H 3.573 -1.021 -1.007; H 2.537 0.960 -0.052; C -0.161 -1.678 -2.611; N -0.567 -1.546 -1.228; H 0.541 -0.879 -2.874; H -1.000 -1.605 -3.315; H 0.360 -2.622 -2.810; H -1.168 -2.309 -0.947"}}, {"species": "ZrH(NHMe)3", "name": "hydridotris(methylamido)zirconium", "formula": "C3H13N3Zr", "spin": "singlet", "starts_relaxed": {"by the learned potential": 32, "by DFT, until clearly higher": 3}, "in_PBE0-D3(BJ)": {"bonds_to_the_centre": [{"ligand": "H", "count": 1, "distances_Å": {"Zr–H": 1.882}, "bond_order": 0.8, "relaxed_force_constant_N_per_m": 143, "ligand's_intrinsic_charge_e": -0.37}, {"ligand": "NHMe", "count": 3, "distances_Å": {"Zr–N": 2.027}, "bond_order": 1.07, "relaxed_force_constant_N_per_m": 300, "ligand's_intrinsic_charge_e": -0.31}], "angles_degrees": {"H–Zr–N": [104], "N–Zr–N": [114]}, "centre's_charge_e": {"intrinsic": 1.3, "Bader": 2.32}, "dipole_moment_D": 2.57, "highest_filled_level_eV": -6.56, "orbital_gap_eV": 6.27, "zero_point_energy_kJ_per_mol": 434.7, "entropy_at_298_K_J_per_mol_K": 460, "strongest_harmonic_infrared_bands_[cm⁻¹,km/mol]": [[612, 422], [1108, 272], [1594, 359], [2998, 237], [3059, 233]], "atoms_Å": "Zr 0.000 0.000 0.000; H -0.747 -0.971 -1.429; C 2.945 -0.506 -0.610; N 1.829 -0.838 0.252; H 3.779 -0.047 -0.067; H 2.628 0.217 -1.371; H 3.329 -1.375 -1.154; H 2.081 -1.539 0.935; C -1.270 -1.553 2.299; N -1.287 -0.324 1.532; H -0.495 -2.225 1.912; H -2.215 -2.103 2.231; H -1.046 -1.389 3.359; H -2.024 0.296 1.840; C -1.148 2.745 -0.674; N 0.038 1.913 -0.671; H -1.432 3.068 -1.681; H -1.042 3.638 -0.047; H -2.003 2.183 -0.280; H 0.834 2.398 -1.064"}}, {"species": "HN=CH2", "name": "methanimine", "formula": "CH3N", "smiles": "C=N", "spin": "singlet"}], "run_times": ["search over shapes, conformers and spins, with the learned potential OrbMol-v2, 3 runs (5 to 25 atoms): 16 to 332 s each on 4 vCPUs (AMD EPYC).", "PBE0-D3(BJ) relaxations and vibrations, in the DFT code, 2 runs (20 to 25 atoms): 457 to 720 s each on 8 vCPUs (AMD EPYC).", "single points in four functionals, with PBE0's charges and bond orders, in the DFT code, 4 runs (20 to 25 atoms): 115 to 229 s each on 8 vCPUs (AMD EPYC).", "PBE0-D3(BJ) relaxations and vibrations, in the DFT code (5 atoms): 31 s on 4 vCPUs (AMD EPYC).", "single points in four functionals, with PBE0's charges and bond orders, in the DFT code (5 atoms): 21 s on 4 vCPUs (AMD EPYC).", "PBE0 single points without and with spin–orbit coupling, in the DFT code, 4 runs (20 to 25 atoms): 12 to 27 s each on 8 vCPUs (AMD EPYC).", "CCSD(T) in a triple-zeta basis, and MP2 in a quadruple-zeta one, in the DFT code, 3 runs (25 atoms): 26 to 34 s each on one H200.", "CCSD(T) in a triple-zeta basis, and MP2 in a quadruple-zeta one, in the DFT code (20 atoms): 339 s on 16 vCPUs (AMD EPYC).", "PBE0 single points without and with spin–orbit coupling, in the DFT code (5 atoms): 6 s on 4 vCPUs (AMD EPYC).", "CCSD(T) in a triple-zeta basis, and MP2 in a quadruple-zeta one, in the DFT code (5 atoms): 10 s on 4 vCPUs (AMD EPYC).", "search for the saddle point, with the learned potential OrbMol-v2 (25 atoms): 968 s on 4 vCPUs (AMD EPYC).", "PBE0-D3(BJ) saddle search and vibrations, in the DFT code (25 atoms): 1,521 s on 8 vCPUs (AMD EPYC).", "ωB97M-V saddle search, relaxations and vibrations, in the DFT code (25 atoms): 441 s on 16 vCPUs (AMD EPYC)."]}